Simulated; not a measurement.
{"formula": "CeTcPH", "space_group": "P4/nmm", "property": "magnetic ground state among collinear orders", "method": {"name": "r²SCAN", "program": "dft", "known_error": "On compounds of Ce, Yb and the actinides in our tests, it told rightly whether a magnet has a net moment or is an antiferromagnet in 29 of 41, and gave moments to 30 of 43 that have no magnetic order. Its competing phases and elements may have used any of our builds. Put on one zero, their energies agreed within 0.13 meV per atom in nine of ten, but about one magnetic run in fifty ended in another state."}, "notes": ["The moments are spins alone, and a site's is that within a sphere whose radius is about 0.4 of its atom's shortest bond.", "The polarisation is averaged over about 0.1 eV.", "r²SCAN leaves the 4f electron of trivalent Ce at the Fermi level, which can make an insulator a metal. A partly filled 4f shell has several states in r²SCAN, and a calculation can end in one that is up to 0.1 eV per atom above the lowest.", "r²SCAN can give a metal moments that are too large, or that the real one lacks, and can choose the wrong order.", "The moment on Ce is the spin alone, without the orbital moment, which opposes the spin and is usually larger."], "caution": "Some of these results are doubtful; see the notes after them.", "values": {"magnetic_order": "ferromagnetic", "kind_of_order_is_decided_in_this_method": false, "net_moment_μB_per_formula_unit": 0.96, "magnetisation_T": 0.18, "site_moments_μB": {"Ce": 0.83, "Tc": -0.08}, "spin_polarisation_at_fermi_level_percent": 36, "list_of_orders": [{"order": "parallel spins", "energy_meV_per_magnetic_atom": 0}, {"order": "spins opposed in all of the Ce–Ce pairs at 3.89 Å, none at 4.10 Å and all at 7.48 Å", "energy_meV_per_magnetic_atom": 3.4}, {"order": "spins opposed in half of the Ce–Ce pairs at 3.89 Å, half at 4.10 Å and all at 7.48 Å", "energy_meV_per_magnetic_atom": 17.1}, {"order": "spins opposed in 1/4 of the Ce–Ce pairs at 3.89 Å, half at 4.10 Å and none at 7.48 Å", "energy_meV_per_magnetic_atom": 18.9}]}, "structure": {"origin_choice": 2, "cell": {"a": 4.105, "c": 7.483}, "sites": [["Ce", "2c", 0.25, 0.25, 0.327], ["Tc", "2a", 0.75, 0.25, 0], ["P", "2c", 0.25, 0.25, 0.8432], ["H", "2b", 0.75, 0.25, 0.5]], "relaxed_in": "r²SCAN", "starting_structure": "a calculated one from the Alexandria database"}, "ground_state": {"method": "r²SCAN", "program": "dft", "energy_above_hull_meV_per_atom": 19}, "notes_on_the_results": {"notes": ["By their coarse meshes of k-points, the list's energies can be several meV off.", "The magnetic order is undecided, since the lowest states are too close to rank with confidence. One of them has opposed spins and no net moment, and the values are for another.", "This is the lowest state found from ten collinear starts. The list's distances and energies, per Ce, are from rougher runs with fewer k-points, on the structure relaxed from parallel spins. With the two compared states relaxed and with the full k-points, the best other state lies 3.5 meV per Ce higher. The list leaves out further states, from +19.9 up."]}}